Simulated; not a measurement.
{"material": "Sc on CdZnTe₂(110)", "family": "semiconductors under one contact", "design": {"semiconductor": "CdZnTe2", "face": "(110)", "contact": "Sc"}, "name": "Sc on CdZnTe₂(110)", "semiconductor": "CdZnTe2", "semiconductor_face": "(110)", "contact": "Sc", "contact_structure": "hcp", "contact_space_group": "P6_3/mmc", "spin": "none, so any magnetic order is left out", "terminating_element": null, "segregated_element": null, "method": "Periodic cells of alternating semiconductor and contact, each with two interfaces and its own orientation of the contact, which takes the strain. The learned potential PET-MAD chose each cell's endings and arrangement. Our DFT code then relaxed all but the semiconductor's middle in r²SCAN (PAW, 480 eV). A barrier joins r²SCAN's Fermi level to the bulk's HSE06 band edges through the electrostatic potential in that middle, with spin–orbit coupling in the valence edge. It and the interface energy are means of the cell's two interfaces. The interface energy is against the bulk semiconductor and the strained contact, whose strain energy is the learned potential's, at the chemical potentials given, which are in the middle of any range that is left free, and against the pure element for any added atoms. That with no reservoir has each cell at the potentials that favour it least, of those that the two crystals allow with the difference between the two mixed elements held as given. A relaxation has settled once its forces are under 0.12 eV/Å and the next step promises under 0.03 eV, or once they are under 0.35 eV/Å and two steps have gained under 0.03 eV.", "check_against_measurements": {"summary": "The calculated electron barriers were compared with 84 published values, for cleanly laid metals and a few silicides on 16 semiconductors, and their difference between two semiconductors under one contact was 0.42 eV off (root mean square), or 0.38 eV without two partly finished cases. Diamond, SiC, GaN and ZnO were then set aside, as their barriers had been 0.6 to 1.2 eV off in separate checks of changing the contact, and on the other eleven it was 0.30 eV off, against 0.58 eV for predicting none, with barriers that were 0.16 eV too low on average, and nearly 0.4 eV on ZnS, ZnTe and CdTe. The difference between two contacts on one III–V crystal was worse than predicting none, and so was that between two nitrides or other such compounds on Si or Ge. On Ge, counting a later comparison, six of the seven contacts that were calculated under 0.35 eV measure 0.49 to 0.60. The ordered alloys, InAs, GaSb, AlSb, AlP, BP, BAs, BeTe, CdSe, the polar faces of CdS, compound contacts on any of these but Si and Ge, hole barriers, interface energies and the effect of changing the face are unchecked.", "properties": {"electron barrier": {"bar": "missed, with an error in a change of 0.42 eV, against a bar of 0.40 and 1.50 for predicting no change, once two partly finished cases are counted", "least_change_taken_as_resolved": "0.45 eV"}}, "failed": {"a barrier's change between two contacts on one III–V crystal": "an error in a change of 0.22 eV, against a bar of 0.40 and 0.17 for predicting no change", "a barrier's change between two nitrides or other such compounds on Si or Ge": "an error in a change of 0.36 eV, against a bar of 0.40 and 0.26 for predicting no change"}}, "notes": ["every interface is clean and at 0 K; the search lets the outer 3 to 4 Å of each crystal mix, which for a reactive metal can take up most or all of the contact, as that may be only 11 Å thick", "the search is short and can miss the lowest arrangement, and the barriers have no image lowering or band bending", "the k-mesh is shifted to leave out the zone's centre, so states at a band's very edge aren't sampled; a negative barrier means that the Fermi level lies in the band, and its size is rough", "VASP supplied the band edges' small steps from the k-mesh to the true extrema, and the spin–orbit shift", "the two mixed elements' chemical potentials differ as the energies of formation of CdTe and ZnTe do, or as nearly as the contact allows", "CdZnTe₂ is an ordered crystal, which stands for the alloy with equal parts", "a parent compound's calculated gap is 0.2 to 0.4 eV too narrow, so this crystal's is probably narrower than the real alloy's"], "caution": "Some of these results are doubtful; see the notes after them.", "electron_barrier_eV": 0.22, "hole_barrier_eV": 1.26, "hse06_band_gap_eV": 1.48, "interface_energy_J_per_m2": -1.19, "interface_energy_with_no_reservoir_J_per_m2": -0.94, "values_are": "means over the cells", "cells_without_a_result": 0, "barrier_standard_error_eV": 0.09, "barrier_standard_error_is": "from the difference between a cell's two interfaces", "chemical_potentials_against_the_elements_eV": {"Cd": -0.56, "Zn": -0.56, "Te": -0.56, "Sc": 0.0}, "cells": [{"contact_face": "(10-11)", "contact_strains_percent": [0.5, -4.3], "area_angstrom2": 114.0, "formula": "Cd25Sc74Te55Zn25", "electron_barrier_eV": 0.16, "hole_barrier_eV": 1.32, "interface_energy_J_per_m2": -1.3, "rough_electron_barriers_at_the_semiconductors_upper_and_lower_faces_from_the_field_in_its_middle_eV": [-0.06, 0.37], "k_mesh": [4, 2, 1], "largest_force_eV_per_angstrom": 0.077, "relaxation_settled": true, "thickest_mixed_layer_angstrom": 5.6, "contact_atoms": 74, "contact_atoms_over_3.6_angstrom_from_the_semiconductors": 25, "structure_from_the_learned_potential": {"lattice_angstrom": [[4.468, 6.376, 0.0], [-13.403, 6.376, 0.0], [-1.976, -0.129, 43.429]], "species": ["Sc", "Sc", "Sc", "Sc", "Sc", "Sc", "Sc", "Sc", "Sc", "Sc", "Sc", "Sc", "Zn", "Te", "Sc", "Zn", "Te", "Sc", "Sc", "Te", "Sc", "Te", "Sc", "Sc", "Sc", "Te", "Sc", "Sc", "Cd", "Te", "Te", "Cd", "Te", "Sc", "Sc", "Zn", "Zn", "Cd", "Sc", "Te", "Te", "Te", "Cd", "Cd", "Te", "Zn", "Te", "Zn", "Te", "Zn", "Te", "Zn", "Te", "Te", "Cd", "Te", "Cd", "Te", "Cd", "Te", "Cd", "Zn", "Te", "Zn", "Te", "Zn", "Te", "Zn", "Te", "Te", "Cd", "Te", "Cd", "Te", "Cd", "Te", "Cd", "Zn", "Te", "Zn", "Te", "Zn", "Te", "Zn", "Te", "Te", "Cd", "Te", "Cd", "Te", "Cd", "Te", "Cd", "Zn", "Te", "Zn", "Te", "Zn", "Te", "Zn", "Te", "Te", "Cd", "Te", "Cd", "Te", "Cd", "Te", "Cd", "Zn", "Zn", "Zn", "Te", "Te", "Te", "Te", "Zn", "Cd", "Te", "Te", "Te", "Sc", "Sc", "Cd", "Sc", "Cd", "Sc", "Sc", "Te", "Cd", "Sc", "Sc", "Sc", "Sc", "Sc", "Sc", "Sc", "Sc", "Te", "Te", "Sc", "Zn", "Te", "Sc", "Sc", "Sc", "Sc", "Sc", "Sc", "Sc", "Sc", "Sc", "Sc", "Sc", "Sc", "Sc", "Sc", "Sc", "Sc", "Sc", "Sc", "Sc", "Sc", "Sc", "Sc", "Sc", "Sc", "Sc", "Sc", "Sc", "Sc", "Sc", "Sc", "Sc", "Sc", "Sc", "Sc", "Sc", "Sc"], "cartesian_positions_angstrom": [[-10.787, 9.433, -18.194], [-4.115, 6.325, -18.192], [-10.116, 6.152, -18.151], [1.916, 6.503, -18.072], [-4.865, 9.384, -18.1], [-3.333, 3.264, -18.028], [-7.863, 8.488, -17.847], [-7.056, 5.301, -17.854], [-0.973, 5.664, -17.756], [-1.902, 8.604, -17.636], [-8.593, 11.717, -17.566], [-0.248, 2.387, -17.518], [-6.672, 10.491, -16.041], [-5.086, 4.356, -15.812], [1.763, 4.435, -15.646], [-9.146, 9.515, -15.601], [-8.58, 6.383, -15.592], [-5.895, 7.618, -15.542], [-11.358, 7.463, -15.521], [-1.056, 0.513, -15.376], [0.074, 7.612, -15.336], [-1.114, 4.369, -15.24], [-3.03, 6.581, -15.199], [-3.522, 9.773, -15.024], [-8.561, 11.348, -13.482], [-6.019, 9.656, -13.378], [-0.162, 2.458, -13.238], [-8.452, 7.977, -13.166], [-3.375, 4.176, -13.116], [1.964, 4.454, -12.79], [-2.131, 8.253, -12.821], [1.559, 7.549, -12.64], [-11.254, 7.094, -12.618], [-0.784, 5.671, -12.566], [-4.811, 7.053, -12.484], [-7.274, 5.915, -11.681], [-0.6, 0.707, -11.058], [-7.057, 8.567, -10.492], [-2.224, 3.162, -10.475], [-4.468, 5.086, -10.113], [-8.787, 11.114, -9.998], [-9.048, 4.777, -10.057], [2.113, 3.396, -9.861], [-6.702, 3.255, -9.989], [-0.247, 4.994, -9.774], [-8.88, 6.257, -7.858], [-6.72, 7.824, -7.784], [-4.508, 6.389, -7.756], [-2.256, 7.866, -7.834], [-13.364, 6.361, -7.797], [-11.135, 7.809, -7.871], [0.021, 6.54, -7.639], [-2.203, 1.566, -8.017], [-8.936, 4.912, -5.585], [-6.702, 9.564, -5.585], [-4.468, 4.912, -5.585], [-6.702, 3.188, -5.585], [-8.936, 11.288, -5.585], [2.234, 3.188, -5.585], [0.0, 4.912, -5.585], [-2.234, 3.188, -5.585], [-8.936, 6.376, -3.351], [-6.702, 7.841, -3.351], [-4.468, 6.376, -3.351], [-2.234, 7.841, -3.351], [-13.403, 6.376, -3.351], [-11.169, 7.841, -3.351], [0.0, 6.376, -3.351], [-2.234, 1.464, -3.351], [-8.936, 4.912, -1.117], [-6.702, 9.564, -1.117], [-4.468, 4.912, -1.117], [-6.702, 3.188, -1.117], [-8.936, 11.288, -1.117], [2.234, 3.188, -1.117], [0.0, 4.912, -1.117], [-2.234, 3.188, -1.117], [-8.936, 6.376, 1.117], [-6.702, 7.841, 1.117], [-4.468, 6.376, 1.117], [-2.234, 7.841, 1.117], [-13.403, 6.376, 1.117], [-11.169, 7.841, 1.117], [0.0, 6.376, 1.117], [-2.234, 1.464, 1.117], [-8.936, 4.912, 3.351], [-6.702, 9.564, 3.351], [-4.468, 4.912, 3.351], [-6.702, 3.188, 3.351], [-8.936, 11.288, 3.351], [2.234, 3.188, 3.351], [0.0, 4.912, 3.351], [-2.234, 3.188, 3.351], [-8.936, 6.376, 5.585], [-6.702, 7.841, 5.585], [-4.468, 6.376, 5.585], [-2.234, 7.841, 5.585], [-13.403, 6.376, 5.585], [-11.169, 7.841, 5.585], [0.0, 6.376, 5.585], [-2.234, 1.464, 5.585], [-8.931, 4.899, 7.848], [-6.776, 9.615, 7.77], [-4.443, 4.848, 7.778], [-6.7, 3.184, 7.796], [-8.845, 11.492, 7.965], [2.404, 3.411, 7.526], [-0.035, 4.806, 7.7], [-2.278, 3.06, 7.88], [-0.02, 6.293, 9.78], [-8.888, 6.542, 9.914], [-4.316, 6.22, 9.982], [-10.842, 8.315, 9.952], [-2.193, 7.833, 10.087], [-6.481, 7.747, 10.134], [-2.566, 1.642, 10.37], [-9.564, 10.871, 10.774], [0.043, 0.787, 11.51], [-0.157, 4.545, 11.887], [-9.632, 5.254, 12.277], [-4.077, 5.172, 12.482], [1.988, 2.768, 12.634], [-0.223, 7.325, 12.622], [-2.657, 9.169, 12.606], [-6.918, 6.106, 12.716], [-5.49, 8.723, 12.744], [-2.125, 2.829, 13.06], [-7.873, 11.379, 13.128], [-8.667, 8.622, 13.251], [2.581, 5.731, 13.244], [-5.363, 3.5, 14.654], [-3.813, 7.075, 14.812], [0.54, 1.314, 14.979], [0.079, 4.383, 14.995], [-4.117, 10.324, 14.973], [-9.829, 6.792, 15.266], [-6.884, 8.92, 15.441], [-10.271, 10.024, 15.508], [-0.955, 7.138, 15.505], [-6.451, 6.049, 15.544], [1.977, 7.09, 15.578], [-7.588, 11.537, 15.758], [-2.814, 3.751, 15.856], [-2.669, 8.824, 17.506], [-9.304, 12.156, 17.722], [-0.981, 2.567, 17.756], [-1.799, 5.676, 17.852], [-7.918, 5.69, 17.878], [-8.569, 8.893, 17.913], [-11.46, 7.96, 17.94], [-4.85, 4.822, 17.935], [-6.248, 11.091, 18.013], [1.223, 4.832, 18.05], [-5.535, 7.914, 18.037], [0.408, 8.136, 18.126], [-9.501, 6.878, 20.27], [-10.226, 10.11, 20.224], [2.467, 6.98, 20.258], [-2.748, 3.788, 20.316], [-3.473, 6.918, 20.189], [-4.249, 10.039, 20.217], [-12.469, 6.021, 20.61], [0.243, 2.865, 20.652], [-0.455, 6.095, 20.659], [-5.722, 2.879, 20.519], [-6.451, 6.033, 20.577], [-7.216, 9.199, 20.64], [-11.138, 8.078, 22.776], [1.581, 4.983, 22.832], [-3.617, 1.862, 22.901], [-4.385, 4.994, 22.828], [-5.143, 8.121, 22.792], [-10.403, 4.907, 22.784], [-0.721, 0.877, 23.257], [-1.389, 4.161, 23.247], [-2.133, 7.356, 23.179], [-7.365, 4.067, 23.089], [-8.137, 7.209, 23.174], [-8.923, 10.401, 23.168]]}, "structure_relaxed_in_r2scan": {"lattice_angstrom": [[4.468, 6.376, 0.0], [-13.403, 6.376, 0.0], [-2.025, -0.14, 43.504]], "species": ["Sc", "Sc", "Sc", "Sc", "Sc", "Sc", "Sc", "Sc", "Sc", "Sc", "Sc", "Sc", "Zn", "Te", "Sc", "Zn", "Te", "Sc", "Sc", "Te", "Sc", "Te", "Sc", "Sc", "Sc", "Te", "Sc", "Sc", "Cd", "Te", "Te", "Cd", "Te", "Sc", "Sc", "Zn", "Zn", "Cd", "Sc", "Te", "Te", "Te", "Cd", "Cd", "Te", "Zn", "Te", "Zn", "Te", "Zn", "Te", "Zn", "Te", "Te", "Cd", "Te", "Cd", "Te", "Cd", "Te", "Cd", "Zn", "Te", "Zn", "Te", "Zn", "Te", "Zn", "Te", "Te", "Cd", "Te", "Cd", "Te", "Cd", "Te", "Cd", "Zn", "Te", "Zn", "Te", "Zn", "Te", "Zn", "Te", "Te", "Cd", "Te", "Cd", "Te", "Cd", "Te", "Cd", "Zn", "Te", "Zn", "Te", "Zn", "Te", "Zn", "Te", "Te", "Cd", "Te", "Cd", "Te", "Cd", "Te", "Cd", "Zn", "Zn", "Zn", "Te", "Te", "Te", "Te", "Zn", "Cd", "Te", "Te", "Te", "Sc", "Sc", "Cd", "Sc", "Cd", "Sc", "Sc", "Te", "Cd", "Sc", "Sc", "Sc", "Sc", "Sc", "Sc", "Sc", "Sc", "Te", "Te", "Sc", "Zn", "Te", "Sc", "Sc", "Sc", "Sc", "Sc", "Sc", "Sc", "Sc", "Sc", "Sc", "Sc", "Sc", "Sc", "Sc", "Sc", "Sc", "Sc", "Sc", "Sc", "Sc", "Sc", "Sc", "Sc", "Sc", "Sc", "Sc", "Sc", "Sc", "Sc", "Sc", "Sc", "Sc", "Sc", "Sc", "Sc", "Sc"], "cartesian_positions_angstrom": [[-10.794, 9.418, -18.239], [-4.152, 6.289, -18.23], [-10.122, 6.106, -18.157], [1.872, 6.488, -18.132], [-4.882, 9.339, -18.113], [-3.395, 3.244, -18.11], [-7.864, 8.44, -17.898], [-7.045, 5.217, -17.921], [-1.005, 5.638, -17.851], [-1.953, 8.529, -17.667], [-8.601, 11.692, -17.566], [-0.235, 2.414, -17.537], [-6.665, 10.418, -16.079], [-5.088, 4.249, -15.857], [1.804, 4.438, -15.669], [-9.162, 9.396, -15.708], [-8.575, 6.285, -15.599], [-5.948, 7.574, -15.539], [-11.331, 7.45, -15.576], [-1.111, 0.554, -15.442], [-0.015, 7.581, -15.315], [-1.009, 4.5, -15.258], [-3.107, 6.465, -15.202], [-3.524, 9.656, -15.077], [-8.566, 11.256, -13.787], [-6.037, 9.575, -13.379], [-0.121, 2.498, -13.31], [-8.566, 7.962, -13.241], [-3.267, 4.125, -13.103], [2.105, 4.353, -12.797], [-2.088, 8.224, -12.849], [1.643, 7.444, -12.734], [-11.335, 6.963, -12.699], [-0.733, 5.642, -12.586], [-4.763, 7.053, -12.515], [-7.353, 6.042, -11.635], [-0.42, 0.797, -11.072], [-7.463, 8.643, -10.504], [-2.003, 3.108, -10.508], [-4.434, 5.014, -10.155], [-8.888, 11.232, -9.847], [-9.06, 4.75, -10.04], [2.048, 3.406, -9.888], [-6.707, 3.274, -9.992], [-0.208, 5.116, -9.771], [-8.837, 6.258, -7.885], [-6.699, 7.852, -7.83], [-4.518, 6.366, -7.812], [-2.274, 7.879, -7.817], [-13.365, 6.432, -7.743], [-11.107, 7.837, -7.854], [0.015, 6.582, -7.621], [-2.196, 1.592, -7.954], [-8.936, 4.912, -5.585], [-6.702, 9.564, -5.585], [-4.468, 4.912, -5.585], [-6.702, 3.188, -5.585], [-8.936, 11.288, -5.585], [2.234, 3.188, -5.585], [0.0, 4.912, -5.585], [-2.234, 3.188, -5.585], [-8.936, 6.376, -3.351], [-6.702, 7.841, -3.351], [-4.468, 6.376, -3.351], [-2.234, 7.841, -3.351], [-13.403, 6.376, -3.351], [-11.169, 7.841, -3.351], [0.0, 6.376, -3.351], [-2.234, 1.464, -3.351], [-8.936, 4.912, -1.117], [-6.702, 9.564, -1.117], [-4.468, 4.912, -1.117], [-6.702, 3.188, -1.117], [-8.936, 11.288, -1.117], [2.234, 3.188, -1.117], [0.0, 4.912, -1.117], [-2.234, 3.188, -1.117], [-8.936, 6.376, 1.117], [-6.702, 7.841, 1.117], [-4.468, 6.376, 1.117], [-2.234, 7.841, 1.117], [-13.403, 6.376, 1.117], [-11.169, 7.841, 1.117], [0.0, 6.376, 1.117], [-2.234, 1.464, 1.117], [-8.936, 4.912, 3.351], [-6.702, 9.564, 3.351], [-4.468, 4.912, 3.351], [-6.702, 3.188, 3.351], [-8.936, 11.288, 3.351], [2.234, 3.188, 3.351], [0.0, 4.912, 3.351], [-2.234, 3.188, 3.351], [-8.936, 6.376, 5.585], [-6.702, 7.841, 5.585], [-4.468, 6.376, 5.585], [-2.234, 7.841, 5.585], [-13.403, 6.376, 5.585], [-11.169, 7.841, 5.585], [0.0, 6.376, 5.585], [-2.234, 1.464, 5.585], [-8.94, 4.933, 7.847], [-6.782, 9.633, 7.776], [-4.43, 4.84, 7.764], [-6.712, 3.21, 7.791], [-8.842, 11.517, 7.924], [2.418, 3.439, 7.528], [-0.037, 4.811, 7.687], [-2.27, 3.038, 7.924], [-0.098, 6.283, 9.798], [-8.888, 6.594, 9.928], [-4.335, 6.218, 9.99], [-10.806, 8.384, 9.953], [-2.246, 7.851, 10.034], [-6.487, 7.771, 10.133], [-2.596, 1.597, 10.39], [-9.439, 10.792, 10.827], [-0.033, 0.71, 11.578], [-0.252, 4.506, 11.821], [-9.597, 5.285, 12.273], [-4.112, 5.17, 12.479], [1.912, 2.752, 12.638], [-0.203, 7.247, 12.676], [-2.584, 9.184, 12.581], [-6.899, 6.141, 12.723], [-5.425, 8.768, 12.767], [-2.088, 2.758, 13.096], [-7.812, 11.365, 13.148], [-8.679, 8.634, 13.249], [2.55, 5.668, 13.32], [-5.345, 3.448, 14.681], [-3.78, 7.132, 14.759], [0.472, 1.259, 14.933], [0.088, 4.371, 14.992], [-4.09, 10.36, 14.938], [-9.856, 6.815, 15.22], [-6.866, 8.907, 15.428], [-10.238, 10.053, 15.502], [-0.983, 7.119, 15.548], [-6.372, 6.019, 15.562], [1.927, 7.086, 15.594], [-7.543, 11.544, 15.777], [-2.786, 3.732, 15.889], [-2.685, 8.85, 17.491], [-9.298, 12.181, 17.733], [-0.947, 2.56, 17.786], [-1.753, 5.673, 17.932], [-7.938, 5.78, 17.869], [-8.548, 8.956, 17.961], [-11.42, 7.95, 17.929], [-4.818, 4.846, 17.945], [-6.224, 11.102, 18.065], [1.255, 4.821, 18.063], [-5.535, 7.904, 18.033], [0.432, 8.142, 18.142], [-9.525, 6.894, 20.318], [-10.265, 10.1, 20.272], [2.428, 6.986, 20.293], [-2.765, 3.809, 20.368], [-3.495, 6.923, 20.226], [-4.27, 10.059, 20.228], [-12.51, 5.99, 20.619], [0.229, 2.837, 20.686], [-0.435, 6.061, 20.71], [-5.738, 2.862, 20.496], [-6.471, 6.02, 20.553], [-7.215, 9.18, 20.69], [-11.188, 8.057, 22.815], [1.575, 4.966, 22.92], [-3.628, 1.872, 22.979], [-4.44, 4.981, 22.855], [-5.164, 8.111, 22.849], [-10.439, 4.908, 22.83], [-0.744, 0.837, 23.303], [-1.421, 4.126, 23.261], [-2.153, 7.33, 23.161], [-7.401, 4.049, 23.049], [-8.147, 7.168, 23.192], [-8.936, 10.35, 23.214]]}}, {"contact_face": "(10-11)", "contact_strains_percent": [3.2, -6.9], "area_angstrom2": 114.0, "formula": "Cd22Sc69Te53Zn24", "electron_barrier_eV": 0.37, "hole_barrier_eV": 1.1, "interface_energy_J_per_m2": -1.38, "rough_electron_barriers_at_the_semiconductors_upper_and_lower_faces_from_the_field_in_its_middle_eV": [0.25, 0.5], "depth_of_the_deepest_atom_whose_bonding_differs_from_the_bulks_angstrom": 4.5, "k_mesh": [4, 2, 1], "largest_force_eV_per_angstrom": 0.064, "relaxation_settled": true, "thickest_mixed_layer_angstrom": 3.3, "contact_atoms": 69, "contact_atoms_over_3.6_angstrom_from_the_semiconductors": 27, "structure_from_the_learned_potential": {"lattice_angstrom": [[0.0, 6.376, 0.0], [-17.871, 0.0, 0.0], [1.864, 0.745, 40.774]], "species": ["Sc", "Sc", "Sc", "Sc", "Sc", "Sc", "Sc", "Sc", "Sc", "Sc", "Sc", "Sc", "Te", "Te", "Te", "Sc", "Sc", "Te", "Sc", "Sc", "Sc", "Sc", "Sc", "Sc", "Zn", "Te", "Te", "Te", "Te", "Zn", "Sc", "Sc", "Sc", "Cd", "Te", "Zn", "Zn", "Cd", "Cd", "Cd", "Te", "Te", "Te", "Cd", "Te", "Zn", "Te", "Zn", "Te", "Zn", "Te", "Zn", "Te", "Te", "Cd", "Te", "Cd", "Te", "Cd", "Te", "Cd", "Zn", "Te", "Zn", "Te", "Zn", "Te", "Zn", "Te", "Te", "Cd", "Te", "Cd", "Te", "Cd", "Te", "Cd", "Zn", "Te", "Zn", "Te", "Zn", "Te", "Zn", "Te", "Te", "Cd", "Te", "Cd", "Te", "Cd", "Te", "Cd", "Zn", "Te", "Zn", "Te", "Zn", "Te", "Zn", "Te", "Te", "Cd", "Te", "Cd", "Te", "Cd", "Te", "Cd", "Te", "Te", "Te", "Sc", "Zn", "Sc", "Cd", "Te", "Sc", "Zn", "Zn", "Te", "Sc", "Sc", "Sc", "Sc", "Sc", "Sc", "Sc", "Te", "Zn", "Te", "Te", "Sc", "Sc", "Sc", "Sc", "Sc", "Sc", "Sc", "Sc", "Sc", "Sc", "Sc", "Sc", "Sc", "Sc", "Sc", "Sc", "Sc", "Sc", "Sc", "Sc", "Sc", "Sc", "Sc", "Sc", "Sc", "Sc", "Sc", "Sc", "Sc", "Sc", "Sc", "Sc", "Sc", "Sc", "Sc", "Sc"], "cartesian_positions_angstrom": [[-3.48, 1.066, -18.152], [-9.235, 6.259, -18.224], [-9.148, 3.084, -18.14], [-3.194, 4.242, -18.039], [-15.088, 5.091, -17.962], [-12.174, 3.012, -18.036], [-15.19, 1.826, -17.809], [-12.229, 6.296, -17.846], [-0.255, 5.245, -17.672], [-6.39, 4.643, -17.739], [-0.458, 2.195, -17.662], [-6.484, 1.476, -17.652], [-2.067, 0.186, -15.869], [-13.424, 3.875, -15.712], [-4.747, 3.117, -15.738], [-10.461, 1.521, -15.673], [-10.561, 4.741, -15.616], [-7.859, 6.188, -15.546], [-17.059, 0.454, -15.192], [-16.316, 3.558, -15.182], [-13.801, 0.593, -15.115], [-1.815, 3.408, -14.926], [-7.539, 2.984, -14.888], [-4.92, 0.239, -14.749], [-2.818, 5.519, -13.387], [-11.585, 0.068, -13.298], [-9.853, 3.213, -13.22], [-15.446, 5.544, -13.113], [-0.034, 2.142, -12.984], [-15.154, 1.981, -12.956], [-8.799, 6.073, -12.763], [-13.104, 3.836, -12.648], [-4.606, 3.673, -12.642], [-0.462, 5.295, -12.453], [-6.476, 1.503, -12.43], [-3.103, 1.35, -12.434], [-13.28, 1.393, -11.218], [-2.481, 2.885, -10.341], [-15.493, 3.099, -10.306], [-11.346, 3.073, -10.228], [-4.518, 5.016, -10.13], [-13.388, 5.285, -10.043], [-9.063, 4.962, -10.056], [-6.775, 3.306, -9.909], [-0.075, 4.542, -9.8], [-13.4, 0.145, -7.64], [-15.65, 1.506, -7.88], [-8.952, -0.0, -7.793], [-11.138, 1.528, -7.834], [-4.438, 0.031, -7.762], [-6.707, 1.451, -7.839], [-17.878, -0.035, -7.839], [-2.241, 1.457, -7.869], [-13.403, 4.912, -5.585], [-15.637, 3.188, -5.585], [-8.936, 4.912, -5.585], [-11.169, 3.188, -5.585], [-4.468, 4.912, -5.585], [-6.702, 3.188, -5.585], [-17.871, 4.912, -5.585], [-2.234, 3.188, -5.585], [-13.403, 0.0, -3.351], [-15.637, 1.464, -3.351], [-8.936, 0.0, -3.351], [-11.169, 1.464, -3.351], [-4.468, 0.0, -3.351], [-6.702, 1.464, -3.351], [-17.871, 0.0, -3.351], [-2.234, 1.464, -3.351], [-13.403, 4.912, -1.117], [-15.637, 3.188, -1.117], [-8.936, 4.912, -1.117], [-11.169, 3.188, -1.117], [-4.468, 4.912, -1.117], [-6.702, 3.188, -1.117], [-17.871, 4.912, -1.117], [-2.234, 3.188, -1.117], [-13.403, 0.0, 1.117], [-15.637, 1.464, 1.117], [-8.936, 0.0, 1.117], [-11.169, 1.464, 1.117], [-4.468, 0.0, 1.117], [-6.702, 1.464, 1.117], [-17.871, 0.0, 1.117], [-2.234, 1.464, 1.117], [-13.403, 4.912, 3.351], [-15.637, 3.188, 3.351], [-8.936, 4.912, 3.351], [-11.169, 3.188, 3.351], [-4.468, 4.912, 3.351], [-6.702, 3.188, 3.351], [-17.871, 4.912, 3.351], [-2.234, 3.188, 3.351], [-13.403, 0.0, 5.585], [-15.637, 1.464, 5.585], [-8.936, 0.0, 5.585], [-11.169, 1.464, 5.585], [-4.468, 0.0, 5.585], [-6.702, 1.464, 5.585], [-17.871, 0.0, 5.585], [-2.234, 1.464, 5.585], [-13.562, 5.613, 8.263], [-14.53, 2.38, 7.982], [-9.15, 4.82, 7.753], [-11.626, 3.106, 7.972], [-4.419, 5.028, 7.836], [-6.753, 3.415, 7.527], [-17.458, 4.599, 7.616], [-2.081, 3.277, 7.704], [-16.574, 1.551, 10.662], [-10.512, 1.198, 10.246], [-2.885, 1.804, 10.157], [-13.511, 1.211, 10.407], [-8.369, 5.741, 10.198], [-5.372, 6.4, 10.289], [-0.664, 5.59, 9.995], [-6.582, 2.759, 10.37], [-15.588, 4.31, 10.064], [-3.125, 4.652, 10.667], [-9.377, 3.537, 11.058], [-13.257, 3.799, 11.753], [-8.011, 1.243, 12.413], [-1.176, 3.177, 12.186], [-2.112, 6.414, 12.44], [-4.498, 3.076, 12.445], [-7.397, 4.586, 12.57], [-10.603, 5.565, 12.528], [-11.11, 2.342, 12.952], [-13.383, 0.429, 13.229], [-17.213, 1.306, 13.358], [-16.83, 4.828, 13.087], [-5.073, 6.58, 13.182], [-9.212, 3.756, 14.959], [-3.246, 4.797, 14.954], [-14.899, 2.775, 14.461], [-9.235, 0.56, 15.092], [-3.066, 1.675, 14.973], [-15.219, 5.988, 15.248], [-0.51, 6.329, 15.416], [-6.352, 2.169, 15.194], [-0.262, 3.177, 15.354], [-6.427, 5.292, 15.489], [-12.292, 4.422, 15.178], [-12.254, 1.181, 15.69], [-16.474, 1.44, 17.52], [-16.555, 4.655, 17.706], [-4.584, 3.49, 17.518], [-10.506, 2.471, 17.631], [-4.527, 6.689, 17.565], [-10.566, 5.599, 17.592], [-1.727, 1.753, 17.911], [-1.786, 4.901, 17.896], [-7.72, 3.799, 17.869], [-13.756, 2.897, 17.753], [-7.695, 0.649, 17.887], [-13.706, 6.021, 18.025], [-0.004, 3.181, 20.224], [-0.006, 6.372, 20.195], [-5.936, 5.278, 20.09], [-11.956, 4.122, 20.173], [-5.879, 2.082, 20.137], [-11.885, 0.98, 20.197], [-3.158, 3.577, 20.484], [-3.17, 6.717, 20.495], [-9.114, 5.479, 20.396], [-15.038, 4.46, 20.575], [-9.02, 2.289, 20.385], [-15.032, 1.31, 20.554]]}, "structure_relaxed_in_r2scan": {"lattice_angstrom": [[0.0, 6.376, 0.0], [-17.871, 0.0, 0.0], [1.79, 0.672, 40.805]], "species": ["Sc", "Sc", "Sc", "Sc", "Sc", "Sc", "Sc", "Sc", "Sc", "Sc", "Sc", "Sc", "Te", "Te", "Te", "Sc", "Sc", "Te", "Sc", "Sc", "Sc", "Sc", "Sc", "Sc", "Zn", "Te", "Te", "Te", "Te", "Zn", "Sc", "Sc", "Sc", "Cd", "Te", "Zn", "Zn", "Cd", "Cd", "Cd", "Te", "Te", "Te", "Cd", "Te", "Zn", "Te", "Zn", "Te", "Zn", "Te", "Zn", "Te", "Te", "Cd", "Te", "Cd", "Te", "Cd", "Te", "Cd", "Zn", "Te", "Zn", "Te", "Zn", "Te", "Zn", "Te", "Te", "Cd", "Te", "Cd", "Te", "Cd", "Te", "Cd", "Zn", "Te", "Zn", "Te", "Zn", "Te", "Zn", "Te", "Te", "Cd", "Te", "Cd", "Te", "Cd", "Te", "Cd", "Zn", "Te", "Zn", "Te", "Zn", "Te", "Zn", "Te", "Te", "Cd", "Te", "Cd", "Te", "Cd", "Te", "Cd", "Te", "Te", "Te", "Sc", "Zn", "Sc", "Cd", "Te", "Sc", "Zn", "Zn", "Te", "Sc", "Sc", "Sc", "Sc", "Sc", "Sc", "Sc", "Te", "Zn", "Te", "Te", "Sc", "Sc", "Sc", "Sc", "Sc", "Sc", "Sc", "Sc", "Sc", "Sc", "Sc", "Sc", "Sc", "Sc", "Sc", "Sc", "Sc", "Sc", "Sc", "Sc", "Sc", "Sc", "Sc", "Sc", "Sc", "Sc", "Sc", "Sc", "Sc", "Sc", "Sc", "Sc", "Sc", "Sc", "Sc", "Sc"], "cartesian_positions_angstrom": [[-3.525, 1.223, -18.13], [-9.298, 6.287, -18.222], [-9.127, 3.11, -18.122], [-3.235, 4.377, -18.004], [-15.143, 5.107, -18.052], [-12.157, 2.793, -18.142], [-15.219, 1.85, -17.749], [-12.259, 6.126, -17.756], [-0.22, 5.17, -17.68], [-6.437, 4.666, -17.799], [-0.447, 2.15, -17.659], [-6.504, 1.514, -17.639], [-2.099, 0.113, -15.92], [-13.413, 3.864, -15.824], [-4.771, 3.133, -15.733], [-10.452, 1.469, -15.634], [-10.542, 4.687, -15.608], [-7.894, 6.195, -15.596], [-17.067, 0.437, -15.187], [-16.32, 3.533, -15.182], [-13.781, 0.668, -15.061], [-1.829, 3.38, -14.957], [-7.553, 3.074, -14.894], [-4.965, 0.238, -14.741], [-2.825, 5.527, -13.447], [-11.55, 0.034, -13.271], [-9.874, 3.18, -13.211], [-15.402, 5.513, -13.133], [-0.071, 2.137, -12.974], [-15.185, 1.988, -12.933], [-8.707, 5.982, -12.781], [-13.049, 3.809, -12.708], [-4.651, 3.744, -12.647], [-0.462, 5.244, -12.513], [-6.485, 1.547, -12.426], [-3.163, 1.37, -12.473], [-13.269, 1.397, -11.208], [-2.53, 2.896, -10.374], [-15.453, 3.123, -10.331], [-11.389, 3.073, -10.195], [-4.527, 5.043, -10.086], [-13.371, 5.317, -10.054], [-9.056, 4.93, -10.036], [-6.751, 3.313, -9.916], [-0.065, 4.546, -9.816], [-13.398, 0.141, -7.655], [-15.637, 1.522, -7.879], [-8.94, -0.0, -7.805], [-11.126, 1.522, -7.811], [-4.419, 0.048, -7.754], [-6.701, 1.455, -7.829], [-17.859, -0.034, -7.871], [-2.223, 1.471, -7.878], [-13.403, 4.912, -5.585], [-15.637, 3.188, -5.585], [-8.936, 4.912, -5.585], [-11.169, 3.188, -5.585], [-4.468, 4.912, -5.585], [-6.702, 3.188, -5.585], [-17.871, 4.912, -5.585], [-2.234, 3.188, -5.585], [-13.403, 0.0, -3.351], [-15.637, 1.464, -3.351], [-8.936, 0.0, -3.351], [-11.169, 1.464, -3.351], [-4.468, 0.0, -3.351], [-6.702, 1.464, -3.351], [-17.871, 0.0, -3.351], [-2.234, 1.464, -3.351], [-13.403, 4.912, -1.117], [-15.637, 3.188, -1.117], [-8.936, 4.912, -1.117], [-11.169, 3.188, -1.117], [-4.468, 4.912, -1.117], [-6.702, 3.188, -1.117], [-17.871, 4.912, -1.117], [-2.234, 3.188, -1.117], [-13.403, 0.0, 1.117], [-15.637, 1.464, 1.117], [-8.936, 0.0, 1.117], [-11.169, 1.464, 1.117], [-4.468, 0.0, 1.117], [-6.702, 1.464, 1.117], [-17.871, 0.0, 1.117], [-2.234, 1.464, 1.117], [-13.403, 4.912, 3.351], [-15.637, 3.188, 3.351], [-8.936, 4.912, 3.351], [-11.169, 3.188, 3.351], [-4.468, 4.912, 3.351], [-6.702, 3.188, 3.351], [-17.871, 4.912, 3.351], [-2.234, 3.188, 3.351], [-13.403, 0.0, 5.585], [-15.637, 1.464, 5.585], [-8.936, 0.0, 5.585], [-11.169, 1.464, 5.585], [-4.468, 0.0, 5.585], [-6.702, 1.464, 5.585], [-17.871, 0.0, 5.585], [-2.234, 1.464, 5.585], [-13.594, 5.64, 8.212], [-14.552, 2.38, 7.99], [-9.151, 4.813, 7.749], [-11.702, 3.014, 8.102], [-4.424, 5.009, 7.81], [-6.777, 3.416, 7.542], [-17.477, 4.605, 7.633], [-2.088, 3.272, 7.724], [-16.417, 1.534, 10.721], [-10.402, 1.113, 10.327], [-2.814, 1.802, 10.201], [-13.374, 1.205, 10.338], [-8.332, 5.667, 10.204], [-5.326, 6.399, 10.265], [-0.668, 5.622, 10.055], [-6.562, 2.684, 10.38], [-15.546, 4.257, 10.043], [-3.114, 4.667, 10.664], [-9.347, 3.482, 11.075], [-13.102, 3.787, 11.603], [-8.0, 1.153, 12.442], [-1.323, 3.212, 12.374], [-2.139, 6.443, 12.506], [-4.508, 3.097, 12.478], [-7.343, 4.521, 12.567], [-10.614, 5.514, 12.525], [-11.084, 2.287, 13.024], [-13.395, 0.354, 13.257], [-17.193, 1.306, 13.355], [-16.824, 4.779, 13.138], [-5.055, 6.565, 13.183], [-9.16, 3.727, 14.936], [-3.222, 4.78, 14.972], [-14.792, 2.714, 14.331], [-9.251, 0.527, 15.167], [-3.056, 1.687, 15.033], [-15.19, 5.836, 15.383], [-0.527, 6.368, 15.432], [-6.374, 2.178, 15.182], [-0.16, 3.205, 15.439], [-6.381, 5.291, 15.507], [-12.139, 4.402, 15.228], [-12.259, 1.209, 15.729], [-16.495, 1.484, 17.556], [-16.639, 4.765, 17.863], [-4.639, 3.438, 17.55], [-10.529, 2.455, 17.669], [-4.531, 6.659, 17.625], [-10.558, 5.615, 17.667], [-1.729, 1.794, 17.946], [-1.836, 4.949, 17.924], [-7.755, 3.817, 17.798], [-13.878, 3.176, 17.486], [-7.687, 0.686, 17.901], [-13.691, 6.212, 18.143], [-0.093, 3.246, 20.323], [-0.022, 6.436, 20.269], [-6.054, 5.233, 20.099], [-12.114, 4.099, 20.104], [-5.849, 2.026, 20.243], [-11.772, 0.968, 20.353], [-3.232, 3.604, 20.491], [-3.199, 6.727, 20.507], [-9.209, 5.406, 20.43], [-15.136, 4.487, 20.555], [-8.913, 2.254, 20.328], [-15.033, 1.342, 20.594]]}}, {"contact_face": "(0001)", "contact_strains_percent": [3.3, -4.2], "area_angstrom2": 114.0, "formula": "Cd23Sc84Te54Zn24", "electron_barrier_eV": 0.13, "hole_barrier_eV": 1.35, "interface_energy_J_per_m2": -0.88, "rough_electron_barriers_at_the_semiconductors_upper_and_lower_faces_from_the_field_in_its_middle_eV": [0.03, 0.23], "k_mesh": [4, 2, 1], "largest_force_eV_per_angstrom": 0.06, "relaxation_settled": true, "thickest_mixed_layer_angstrom": 4.1, "contact_atoms": 84, "contact_atoms_over_3.6_angstrom_from_the_semiconductors": 46, "structure_from_the_learned_potential": {"lattice_angstrom": [[0.0, 6.376, 0.0], [-17.871, 0.0, 0.0], [-8.685, 0.885, 46.38]], "species": ["Sc", "Sc", "Sc", "Sc", "Sc", "Sc", "Sc", "Sc", "Sc", "Sc", "Sc", "Sc", "Zn", "Sc", "Te", "Sc", "Sc", "Te", "Sc", "Sc", "Sc", "Sc", "Sc", "Sc", "Te", "Sc", "Te", "Te", "Zn", "Zn", "Te", "Sc", "Sc", "Cd", "Te", "Te", "Te", "Cd", "Te", "Cd", "Cd", "Zn", "Te", "Zn", "Te", "Zn", "Te", "Zn", "Te", "Te", "Cd", "Te", "Cd", "Te", "Cd", "Te", "Cd", "Zn", "Te", "Zn", "Te", "Zn", "Te", "Zn", "Te", "Te", "Cd", "Te", "Cd", "Te", "Cd", "Te", "Cd", "Zn", "Te", "Zn", "Te", "Zn", "Te", "Zn", "Te", "Te", "Cd", "Te", "Cd", "Te", "Cd", "Te", "Cd", "Zn", "Te", "Zn", "Te", "Zn", "Te", "Zn", "Te", "Te", "Cd", "Te", "Cd", "Te", "Cd", "Te", "Cd", "Zn", "Zn", "Te", "Zn", "Zn", "Te", "Te", "Te", "Te", "Cd", "Sc", "Te", "Sc", "Cd", "Zn", "Cd", "Te", "Te", "Te", "Te", "Sc", "Sc", "Sc", "Sc", "Sc", "Sc", "Sc", "Sc", "Te", "Sc", "Te", "Sc", "Sc", "Sc", "Sc", "Sc", "Sc", "Sc", "Sc", "Sc", "Sc", "Sc", "Sc", "Sc", "Sc", "Sc", "Sc", "Sc", "Sc", "Sc", "Sc", "Sc", "Sc", "Sc", "Sc", "Sc", "Sc", "Sc", "Sc", "Sc", "Sc", "Sc", "Sc", "Sc", "Sc", "Sc", "Sc", "Sc", "Sc", "Sc", "Sc", "Sc", "Sc", "Sc", "Sc", "Sc", "Sc", "Sc", "Sc", "Sc"], "cartesian_positions_angstrom": [[-8.633, 5.342, -17.65], [-17.597, 0.693, -17.636], [-17.55, 3.92, -17.634], [-14.616, 2.172, -17.596], [-5.666, 0.568, -17.592], [-5.622, 3.733, -17.56], [-2.776, 5.347, -17.537], [-11.491, 3.724, -17.526], [-2.634, 2.154, -17.503], [-11.567, 0.614, -17.492], [-8.578, 2.161, -17.495], [-14.406, 5.348, -17.416], [-15.618, 3.648, -15.484], [-15.895, 0.501, -15.088], [-6.635, 2.137, -15.08], [-6.758, 5.313, -15.065], [-1.038, 5.742, -15.063], [-12.17, 5.297, -15.054], [-0.647, 2.484, -15.024], [-9.561, 0.507, -14.886], [-3.976, 0.466, -14.856], [-3.702, 3.771, -14.858], [-9.525, 3.76, -14.865], [-12.838, 2.225, -14.857], [-17.068, 4.399, -13.238], [-14.182, 4.791, -12.904], [-2.415, 1.757, -12.725], [-10.637, 2.116, -12.765], [-8.062, 5.357, -12.691], [-5.33, 5.239, -12.657], [-14.526, 1.302, -12.598], [-17.415, 0.918, -12.249], [-2.273, 4.868, -12.129], [-15.805, 2.768, -10.17], [-0.275, 5.544, -10.074], [-4.317, 4.863, -10.094], [-8.972, 5.002, -10.102], [-11.148, 3.15, -10.109], [-13.597, 4.625, -10.079], [-0.737, 2.61, -10.07], [-6.701, 3.51, -9.6], [-13.435, -0.119, -7.855], [-15.621, 1.37, -7.724], [-8.984, 0.013, -7.803], [-11.229, 1.423, -7.89], [-4.385, -0.007, -7.843], [-6.686, 1.4, -7.834], [-18.001, 0.156, -7.604], [-2.288, 1.657, -7.885], [-13.403, 4.912, -5.585], [-15.637, 3.188, -5.585], [-8.936, 4.912, -5.585], [-11.169, 3.188, -5.585], [-4.468, 4.912, -5.585], [-6.702, 3.188, -5.585], [-17.871, 4.912, -5.585], [-2.234, 3.188, -5.585], [-13.403, 0.0, -3.351], [-15.637, 1.464, -3.351], [-8.936, 0.0, -3.351], [-11.169, 1.464, -3.351], [-4.468, 0.0, -3.351], [-6.702, 1.464, -3.351], [-17.871, 0.0, -3.351], [-2.234, 1.464, -3.351], [-13.403, 4.912, -1.117], [-15.637, 3.188, -1.117], [-8.936, 4.912, -1.117], [-11.169, 3.188, -1.117], [-4.468, 4.912, -1.117], [-6.702, 3.188, -1.117], [-17.871, 4.912, -1.117], [-2.234, 3.188, -1.117], [-13.403, 0.0, 1.117], [-15.637, 1.464, 1.117], [-8.936, 0.0, 1.117], [-11.169, 1.464, 1.117], [-4.468, 0.0, 1.117], [-6.702, 1.464, 1.117], [-17.871, 0.0, 1.117], [-2.234, 1.464, 1.117], [-13.403, 4.912, 3.351], [-15.637, 3.188, 3.351], [-8.936, 4.912, 3.351], [-11.169, 3.188, 3.351], [-4.468, 4.912, 3.351], [-6.702, 3.188, 3.351], [-17.871, 4.912, 3.351], [-2.234, 3.188, 3.351], [-13.403, 0.0, 5.585], [-15.637, 1.464, 5.585], [-8.936, 0.0, 5.585], [-11.169, 1.464, 5.585], [-4.468, 0.0, 5.585], [-6.702, 1.464, 5.585], [-17.871, 0.0, 5.585], [-2.234, 1.464, 5.585], [-13.43, 4.881, 7.816], [-15.683, 3.108, 7.896], [-8.922, 4.918, 7.731], [-11.134, 3.21, 7.786], [-4.38, 4.874, 7.793], [-6.644, 3.238, 7.734], [-17.893, 4.835, 7.835], [-2.218, 3.042, 7.908], [-13.368, 0.376, 9.626], [-8.998, 0.18, 9.789], [-6.597, 1.395, 9.909], [-0.02, 6.255, 10.041], [-4.458, 6.102, 10.167], [-15.703, 1.397, 10.256], [-11.154, 1.666, 10.186], [-2.22, 1.393, 10.297], [-8.755, 4.791, 11.691], [-3.126, 4.375, 11.758], [-6.217, 3.501, 11.748], [-0.397, 4.919, 12.564], [-10.683, 2.934, 12.878], [-16.46, 2.059, 13.0], [-1.498, 1.343, 13.097], [-5.461, 5.837, 13.154], [-13.478, 3.286, 13.355], [-4.355, 2.101, 13.426], [-7.803, 2.271, 13.798], [-10.966, 0.243, 13.891], [-8.632, 5.154, 14.77], [-0.38, 3.194, 15.102], [-17.874, 0.08, 15.178], [-5.73, 3.865, 15.468], [-12.101, 4.606, 15.612], [-15.247, 3.199, 15.605], [-12.628, 1.569, 15.752], [-2.994, 1.522, 15.803], [-15.043, 6.277, 15.809], [-6.198, 0.768, 15.808], [-2.722, 4.83, 15.847], [-9.575, 2.221, 15.952], [-16.562, 1.543, 17.977], [-16.563, 4.754, 18.03], [-7.768, 6.147, 18.071], [-7.506, 2.996, 18.171], [-1.596, 3.175, 18.17], [-4.582, 4.952, 18.175], [-1.589, 6.389, 18.198], [-10.506, 4.46, 18.228], [-13.443, 3.069, 18.314], [-13.53, 6.204, 18.317], [-4.675, 1.7, 18.396], [-10.723, 1.267, 18.512], [-9.424, 6.147, 20.925], [-9.429, 2.989, 20.892], [-12.464, 1.465, 21.001], [-15.437, 6.289, 20.814], [-12.389, 4.655, 20.912], [-15.434, 3.11, 20.801], [-0.487, 1.543, 20.83], [-3.454, 6.309, 20.901], [-0.506, 4.713, 20.821], [-3.475, 3.157, 20.889], [-6.489, 1.398, 20.9], [-6.453, 4.599, 20.842], [-11.356, 6.239, 23.584], [-11.34, 3.067, 23.584], [-14.358, 1.484, 23.542], [-17.314, 6.273, 23.528], [-14.343, 4.67, 23.528], [-17.309, 3.087, 23.517], [-2.404, 1.49, 23.562], [-5.381, 6.227, 23.557], [-2.41, 4.672, 23.554], [-5.386, 3.044, 23.57], [-8.353, 1.446, 23.571], [-8.358, 4.636, 23.557], [-9.444, 6.286, 26.172], [-9.396, 3.102, 26.181], [-12.409, 1.476, 26.185], [-15.355, 6.25, 26.182], [-12.405, 4.66, 26.199], [-15.385, 3.065, 26.203], [-0.477, 1.494, 26.194], [-3.42, 6.261, 26.252], [-0.47, 4.648, 26.17], [-3.43, 3.07, 26.214], [-6.41, 1.451, 26.222], [-6.407, 4.675, 26.195]]}, "structure_relaxed_in_r2scan": {"lattice_angstrom": [[0.0, 6.376, 0.0], [-17.871, 0.0, 0.0], [-8.68, 0.918, 46.2]], "species": ["Sc", "Sc", "Sc", "Sc", "Sc", "Sc", "Sc", "Sc", "Sc", "Sc", "Sc", "Sc", "Zn", "Sc", "Te", "Sc", "Sc", "Te", "Sc", "Sc", "Sc", "Sc", "Sc", "Sc", "Te", "Sc", "Te", "Te", "Zn", "Zn", "Te", "Sc", "Sc", "Cd", "Te", "Te", "Te", "Cd", "Te", "Cd", "Cd", "Zn", "Te", "Zn", "Te", "Zn", "Te", "Zn", "Te", "Te", "Cd", "Te", "Cd", "Te", "Cd", "Te", "Cd", "Zn", "Te", "Zn", "Te", "Zn", "Te", "Zn", "Te", "Te", "Cd", "Te", "Cd", "Te", "Cd", "Te", "Cd", "Zn", "Te", "Zn", "Te", "Zn", "Te", "Zn", "Te", "Te", "Cd", "Te", "Cd", "Te", "Cd", "Te", "Cd", "Zn", "Te", "Zn", "Te", "Zn", "Te", "Zn", "Te", "Te", "Cd", "Te", "Cd", "Te", "Cd", "Te", "Cd", "Zn", "Zn", "Te", "Zn", "Zn", "Te", "Te", "Te", "Te", "Cd", "Sc", "Te", "Sc", "Cd", "Zn", "Cd", "Te", "Te", "Te", "Te", "Sc", "Sc", "Sc", "Sc", "Sc", "Sc", "Sc", "Sc", "Te", "Sc", "Te", "Sc", "Sc", "Sc", "Sc", "Sc", "Sc", "Sc", "Sc", "Sc", "Sc", "Sc", "Sc", "Sc", "Sc", "Sc", "Sc", "Sc", "Sc", "Sc", "Sc", "Sc", "Sc", "Sc", "Sc", "Sc", "Sc", "Sc", "Sc", "Sc", "Sc", "Sc", "Sc", "Sc", "Sc", "Sc", "Sc", "Sc", "Sc", "Sc", "Sc", "Sc", "Sc", "Sc", "Sc", "Sc", "Sc", "Sc", "Sc", "Sc"], "cartesian_positions_angstrom": [[-8.557, 5.278, -17.701], [-17.639, 0.744, -17.63], [-17.44, 4.019, -17.67], [-14.623, 2.14, -17.554], [-5.665, 0.504, -17.575], [-5.565, 3.668, -17.459], [-2.733, 5.312, -17.507], [-11.378, 3.668, -17.464], [-2.614, 2.141, -17.53], [-11.507, 0.559, -17.461], [-8.502, 2.118, -17.462], [-14.24, 5.35, -17.223], [-15.621, 3.641, -15.436], [-15.976, 0.469, -15.086], [-6.709, 2.061, -15.059], [-6.781, 5.25, -15.027], [-1.148, 5.931, -14.929], [-12.093, 5.203, -14.98], [-0.646, 2.677, -15.067], [-9.571, 0.445, -14.916], [-4.087, 0.431, -14.853], [-3.664, 3.777, -14.826], [-9.511, 3.659, -14.836], [-12.809, 1.985, -14.85], [-17.079, 4.479, -13.251], [-14.198, 4.864, -12.984], [-2.412, 1.72, -12.822], [-10.63, 2.002, -12.735], [-8.031, 5.307, -12.654], [-5.304, 5.222, -12.664], [-14.586, 1.358, -12.599], [-17.444, 0.87, -12.198], [-2.202, 4.822, -12.197], [-15.892, 2.964, -10.225], [-0.262, 5.5, -10.015], [-4.3, 4.821, -10.118], [-8.994, 4.985, -10.093], [-11.176, 3.134, -10.151], [-13.555, 4.689, -10.107], [-0.793, 2.488, -10.089], [-6.706, 3.529, -9.617], [-13.461, -0.094, -7.888], [-15.634, 1.432, -7.768], [-8.992, 0.016, -7.823], [-11.228, 1.437, -7.882], [-4.401, -0.042, -7.885], [-6.692, 1.406, -7.838], [-18.001, 0.18, -7.612], [-2.332, 1.632, -7.843], [-13.403, 4.912, -5.585], [-15.637, 3.188, -5.585], [-8.936, 4.912, -5.585], [-11.169, 3.188, -5.585], [-4.468, 4.912, -5.585], [-6.702, 3.188, -5.585], [-17.871, 4.912, -5.585], [-2.234, 3.188, -5.585], [-13.403, 0.0, -3.351], [-15.637, 1.464, -3.351], [-8.936, 0.0, -3.351], [-11.169, 1.464, -3.351], [-4.468, 0.0, -3.351], [-6.702, 1.464, -3.351], [-17.871, 0.0, -3.351], [-2.234, 1.464, -3.351], [-13.403, 4.912, -1.117], [-15.637, 3.188, -1.117], [-8.936, 4.912, -1.117], [-11.169, 3.188, -1.117], [-4.468, 4.912, -1.117], [-6.702, 3.188, -1.117], [-17.871, 4.912, -1.117], [-2.234, 3.188, -1.117], [-13.403, 0.0, 1.117], [-15.637, 1.464, 1.117], [-8.936, 0.0, 1.117], [-11.169, 1.464, 1.117], [-4.468, 0.0, 1.117], [-6.702, 1.464, 1.117], [-17.871, 0.0, 1.117], [-2.234, 1.464, 1.117], [-13.403, 4.912, 3.351], [-15.637, 3.188, 3.351], [-8.936, 4.912, 3.351], [-11.169, 3.188, 3.351], [-4.468, 4.912, 3.351], [-6.702, 3.188, 3.351], [-17.871, 4.912, 3.351], [-2.234, 3.188, 3.351], [-13.403, 0.0, 5.585], [-15.637, 1.464, 5.585], [-8.936, 0.0, 5.585], [-11.169, 1.464, 5.585], [-4.468, 0.0, 5.585], [-6.702, 1.464, 5.585], [-17.871, 0.0, 5.585], [-2.234, 1.464, 5.585], [-13.438, 4.873, 7.803], [-15.698, 3.082, 7.934], [-8.923, 4.949, 7.744], [-11.123, 3.228, 7.798], [-4.392, 4.931, 7.852], [-6.633, 3.272, 7.739], [-17.903, 4.808, 7.822], [-2.278, 3.03, 7.97], [-13.372, 0.373, 9.605], [-9.004, 0.221, 9.832], [-6.65, 1.476, 9.906], [0.005, 6.23, 10.048], [-4.656, 6.0, 10.413], [-15.678, 1.392, 10.264], [-11.187, 1.68, 10.169], [-2.201, 1.316, 10.312], [-8.836, 4.832, 11.745], [-2.98, 4.19, 11.501], [-6.284, 3.576, 11.784], [-0.345, 4.928, 12.588], [-10.664, 2.906, 12.906], [-16.444, 2.17, 12.996], [-1.41, 1.418, 13.078], [-5.512, 5.954, 13.148], [-13.434, 3.413, 13.411], [-4.362, 2.247, 13.385], [-7.818, 2.287, 13.867], [-11.022, 0.297, 13.919], [-8.741, 5.065, 14.924], [-0.389, 3.223, 15.124], [-17.892, 0.102, 15.216], [-5.727, 3.931, 15.465], [-12.223, 4.83, 15.738], [-15.251, 3.279, 15.632], [-12.612, 1.729, 15.814], [-3.018, 1.583, 15.721], [-15.074, 6.376, 15.808], [-6.205, 0.744, 15.871], [-2.741, 4.853, 15.894], [-9.484, 1.871, 16.095], [-16.581, 1.59, 17.981], [-16.641, 4.839, 18.02], [-7.835, 5.969, 18.005], [-7.35, 2.845, 18.171], [-1.562, 3.217, 18.174], [-4.654, 5.061, 18.231], [-1.657, 6.485, 18.193], [-10.405, 4.122, 18.124], [-13.405, 3.08, 18.334], [-13.742, 6.248, 18.356], [-4.485, 1.786, 18.439], [-10.928, 0.853, 18.579], [-9.313, 6.055, 20.968], [-9.414, 2.884, 20.797], [-12.546, 1.624, 21.042], [-15.457, 6.387, 20.847], [-12.285, 4.804, 20.785], [-15.459, 3.219, 20.658], [-0.495, 1.576, 20.833], [-3.404, 6.343, 20.93], [-0.511, 4.757, 20.841], [-3.478, 3.19, 20.936], [-6.421, 1.272, 20.846], [-6.463, 4.475, 20.845], [-11.346, 6.292, 23.46], [-11.264, 3.122, 23.512], [-14.339, 1.518, 23.521], [-17.293, 6.273, 23.466], [-14.269, 4.685, 23.386], [-17.236, 3.092, 23.432], [-2.364, 1.482, 23.547], [-5.33, 6.159, 23.477], [-2.374, 4.657, 23.518], [-5.338, 2.965, 23.544], [-8.278, 1.428, 23.495], [-8.295, 4.601, 23.496], [-9.496, 6.31, 25.985], [-9.372, 3.137, 26.067], [-12.423, 1.487, 26.044], [-15.337, 6.23, 25.997], [-12.434, 4.674, 26.054], [-15.381, 3.064, 26.109], [-0.469, 1.495, 26.062], [-3.397, 6.24, 26.181], [-0.481, 4.629, 26.007], [-3.467, 3.046, 26.126], [-6.432, 1.381, 26.182], [-6.402, 4.629, 26.037]]}}], "notes_on_the_results": {"notes": ["in cells 1, 2 and 3 the two interfaces together are rich in the semiconductor's anions, as the search could choose among a face's endings and add atoms; a real contact with fewer to draw on could have another barrier", "at electron barriers under 0.16 eV the Fermi level is inside r²SCAN's own conduction band, whose electrons may hold the barrier up", "in all of its cells the two crystals have mixed, so the interface isn't abrupt: the barrier there is that of the mixed layer found, and not of the contact's own crystal and face, and the interface energy includes the heat of that reaction, as far as this thin cell and short search let it go", "the search could add or remove atoms at the chemical potentials given, as if from a reservoir, and the interface energy includes what that gained; had the two crystals been their only source, with pure elements left over or the alloy's proportions shifted, the same cells would give −0.94 J/m², or less if those elements reacted in turn"]}, "run_times": ["structure search with the learned potential PET-MAD, 3 runs (168 to 185 atoms): 909 to 955 s each on 16 vCPUs (AMD EPYC).", "r²SCAN relaxation in our DFT code, 3 runs (168 to 185 atoms): 313 to 450 s each on 60 vCPUs (Intel Xeon).", "r²SCAN single point in our DFT code (179 atoms): 1,295 s on 60 vCPUs (Intel Xeon).", "r²SCAN single point in our DFT code, 2 runs (168 to 185 atoms): 181 to 217 s each on 60 vCPUs (AMD EPYC, Intel Xeon)."]}